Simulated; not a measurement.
{"formula": "KBaYSi2O7", "space_group": "P2_1/c", "property": "point defect", "of": {"defect": "Ba vacancy"}, "method": {"name": "DD-RSH-CAM supercell at one k-point, with the atoms held where r²SCAN left them after a search in PBEsol, and corrected for its size", "program": "VASP 6.6.1, with our DFT code for the band gap and the permittivities, and pydefect 0.10.1 for the correction"}, "notes": ["Charges from +2 to −2 were calculated, in a supercell of 96 atoms whose images lie 11.3 Å apart. There, at one mean-value k-point, away from Γ, VASP relaxed 52 defect structures with PBEsol, and then, with r²SCAN, the best at each charge that the defect held. A relaxation stops, often at its first step in the second functional, once it is predicted to gain under 4 meV more in the first or 8 meV in the second, and that gain is counted. One that runs out of steps may have up to 50 meV left. The size correction (after Kumagai and Oba) uses a static permittivity of 9.0 to 11.9 by axis.", "Only the nearest neighbours are listed, so longer bonds may be left out.", "The remaining notes are on the crystal's structure and ground state.", "The gap in r²SCAN is typically 20 to 30% too narrow, by our tests."], "caution": "Some of these results are doubtful; see the notes after them.", "values": {"host_band_gap_eV": 8.64, "stable_charges": [2, 1, 0, -1, -2], "transition_levels": [{"charges": "+2/+1", "above_valence_band_eV": 0.83, "below_conduction_band_eV": 7.8}, {"charges": "+1/0", "above_valence_band_eV": 2.01, "below_conduction_band_eV": 6.62}, {"charges": "0/-1", "above_valence_band_eV": 2.23, "below_conduction_band_eV": 6.41}, {"charges": "-1/-2", "above_valence_band_eV": 2.6, "below_conduction_band_eV": 6.04}]}, "structure": {"cell": {"a": 9.78, "b": 5.729, "c": 14.237, "beta": 117.01}, "sites": [["K", "4e", 0.0041, 0.2347, 0.1351], ["Ba", "4e", 0.4648, 0.2309, 0.328], ["Y", "4e", 0.2612, 0.2406, 0.5218], ["Si", "4e", 0.171, 0.7447, 0.1464], ["Si", "4e", 0.3265, 0.7287, 0.3786], ["O", "4e", 0.0088, 0.2404, 0.4361], ["O", "4e", 0.1777, 0.7029, 0.7638], ["O", "4e", 0.2577, 0.0013, 0.6513], ["O", "4e", 0.2639, 0.5395, 0.6271], ["O", "4e", 0.2998, 0.0347, 0.9083], ["O", "4e", 0.3239, 0.5807, 0.9612], ["O", "4e", 0.4798, 0.7431, 0.3613]], "relaxed_in": "r²SCAN", "starting_structure": "a measured one from the Crystallography Open Database"}, "ground_state": {"method": "r²SCAN", "program": "our DFT code", "energy_above_hull_meV_per_atom": 0, "magnetic_order": "none"}, "notes_on_the_results": {"notes": ["VASP then ran DD-RSH-CAM on six of the defect's structures and on the perfect cell, with the atoms held. Those are the states that were stable in r²SCAN or might become so, and the hybrid hasn't tested any other charge. The valence-band top is the perfect cell's highest level, moved by r²SCAN's step from its k-point to the true top, and the gap of 8.6 eV is DD-RSH-CAM's by our DFT code. DD-RSH-CAM's share of exact exchange falls from 100% at short range to 34% at long range, which is the inverse of the crystal's electronic permittivity, and is half way between at 0.3 Å.", "As the Fermi level rises through the gap, the defect's charge goes from +2 to +1, then 0, then −1, then −2. (+2/+1) lies 0.83 eV above the valence-band top and 7.80 eV below the conduction-band bottom. (+1/0) lies 2.01 eV above the valence-band top and 6.62 eV below the conduction-band bottom. (0/−1) lies 2.23 eV above the valence-band top and 6.41 eV below the conduction-band bottom. (−1/−2) lies 2.60 eV above the valence-band top and 6.04 eV below the conduction-band bottom.", "Counting from the valence-band top, the study from r²SCAN's energies, in HSE06's gap of 6.5 eV, has (+1/−1) unsettled at 0.10 eV; (−1/−2) at 1.72 eV. That puts (−1/−2) 4.77 eV below HSE06's conduction-band bottom. That study's energy at a charge of −1 isn't plain r²SCAN's, whose self-interaction tends to spread a carrier. The trapped hole's energy is taken from its orbital, as calculated in the same structure without that carrier.", "At a charge of −2, its 9 nearest O (at first 2.72 to 3.06 Å away) move about 0.15 Å outwards. At a charge of −1, with one unpaired electron and 76% of the atoms' spin on one O, its 9 nearest O (at first 2.72 to 3.06 Å away) move by up to 0.2 Å outwards. At a charge of 0, one O atom nearby moves 1.2 Å, and then has 1 O at 1.51 Å and 1 Si at 1.77 Å, while 2 other O atoms move 0.7 to 0.9 Å. At a charge of +1, with one unpaired electron and 70% of the atoms' spin on one O, one O atom nearby moves 1.3 Å, and then has 1 O at 1.36 Å, while one other O atom moves 0.7 Å towards the site. At a charge of +2, one O atom nearby moves 2.1 Å, and then has 2 O at 1.50 Å.", "At a charge of +1, DD-RSH-CAM leaves a force of 2.9 eV/Å, net of any in the perfect cell, on an atom, so that state might gain up to some tenths of an eV by relaxing. With self-interaction taken out, the study in r²SCAN traps a hole 1.72 eV from the valence-band top, at a charge of −1. Methods can differ by half an eV or more on such a carrier, even on one structure.", "At a charge of +2 at least one starting structure didn't settle, or rearranged the whole cell, and is left out. At a charge of 0 or above, the vacancy's holes can bond the anions around it in many ways. So further starting structures brought those anions together, or moved one towards the empty site. The most promising new structures, if any, were also relaxed in r²SCAN, and count where it finds them clearly lower. A still lower one isn't ruled out.", "The charge 0 is stable by only 0.11 eV, which is within this method's error, so it may not be stable at all. In the study in r²SCAN, the last hole at a charge of +2 and +1 is bound hardly more deeply, if at all, than one that traps itself in the perfect crystal, which gains 0.70 eV with its self-interaction avoided. So it may belong or pass to the host, and those charges may not be stable. In our tests on nine oxides of Zn, Cd or main-group metals, DD-RSH-CAM's gap was always wider than the measured one, by 0.7 eV on average. So this gap may be too wide, and levels may lie nearer one edge or both than is given."], "on_the_method": {"known_error": "This sort of defect wasn't checked systematically, but donors' levels deeper than 0.1 eV were 0.4 eV from measured ones on average, and anion vacancies' 0.2 eV."}}, "run_times": {"this_property": ["Our DFT code, r²SCAN DFPT permittivity and Born charges with their ground state (48 atoms, 18 k-points, further k-points of its own for the field's response): 82 s on 16 vCPUs (Intel Xeon).", "Our DFT code, RPA@r²SCAN dielectric matrix at one q-point with its ground state (48 atoms, 2 k-points, 2,964 empty bands, 100 eV screening cutoff): 8.4 min on 16 vCPUs (Intel Xeon).", "Our DFT code, DD-RSH-CAM single point (48 atoms, 8 k-points): 3.3 min on 32 vCPUs (Intel Xeon).", "Our DFT code, r²SCAN single point (48 atoms, 18 k-points): 10 s on 16 vCPUs (AMD EPYC).", "Our DFT code, HSE06 single point (48 atoms, 8 k-points): 2.5 min on 32 vCPUs (AMD EPYC).", "Our DFT code, r²SCAN single point with band energies (48 atoms, 30 k-points, bands at 4 k-points): 16 s on 16 vCPUs (AMD EPYC).", "Our DFT code, r²SCAN DFPT Γ-point phonons, permittivity and Born charges with their ground state (48 atoms, 18 k-points, further k-points of its own for the field's response): 2.6 min on 16 vCPUs (AMD EPYC).", "pydefect, finite-size charge corrections, 42 runs: 2 to 4 s each on 4 vCPUs, summing to 1.7 min.", "Its runs, timed or not, include those on the perfect crystal, and the semilocal search for the defect's structures."]}}